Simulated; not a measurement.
{"formula": "CaH2", "space_group": "Pnma", "property": "surface energy and band edges", "of": {"face": "(0 0 1)", "termination": "H, with Ca at 0.44 Å beneath it as cut"}, "method": {"name": "r²SCAN on a slab, with HSE06 for the band edges that are marked so", "program": "our DFT code", "known_error": "In our tests on ten faces, ionisation energies were on average 0.4 eV off in HSE06 and 0.8 in r²SCAN, and up to 1.1 and 1.7 too low (MgO), and seven faces' affinities 0.3 and 0.4 eV off on average, and up to 0.9 and 1.2; the surface energy is untested."}, "notes": ["The cut breaks 28.7 Ca–H (2.25 to 2.61 Å) bonds per nm², for the two new faces together.", "The slab is bare and stoichiometric. A learned potential (PET-OMat) chose its cut and starting positions, from which r²SCAN relaxed it, with its middle held. A reconstruction may have been missed.", "The remaining notes are on the crystal's structure and ground state.", "The gap in r²SCAN is typically 20 to 30% too narrow, by our tests."], "caution": "The crystal's structure or ground state is in some doubt; see the notes after the results.", "values": {"surface_energy_J_per_m2": 0.7, "ionisation_energy_eV": 4.85, "electron_affinity_eV": 1.34, "ionisation_energy_hse06_eV": 5.17, "electron_affinity_hse06_eV": 1.11, "gap_at_face_eV": 3.51, "tensile_surface_stress_averaged_over_directions_N_per_m": -0.4, "outer_atoms_move_out_from_slab_middle_A": {"H": -0.14}}, "structure": {"cell": {"a": 5.888, "b": 3.555, "c": 6.759}, "sites": [["Ca", "4c", 0.2392, 0.25, 0.1111], ["H", "4c", 0.3557, 0.25, 0.4278], ["H", "4c", 0.4737, 0.25, 0.8238]], "relaxed_in": "r²SCAN", "starting_structure": "a measured one from the Crystallography Open Database", "slab": {"atoms": 36, "thickness_A": 20.3, "surface_cell": {"a": 3.55, "b": 5.89, "gamma": 90.0}}}, "ground_state": {"method": "r²SCAN", "program": "our DFT code", "energy_above_hull_meV_per_atom": 0, "magnetic_order": "none"}, "notes_on_the_results": {"notes": ["The remaining notes are on the crystal's structure and ground state.", "Only estimates put some other structures of this formula higher, so one may still be lower. They rest partly on a stored DFT result in VASP's r²SCAN, shifted by a fit to the scale of our DFT code's r²SCAN, and partly on a structure that a learned potential relaxed, and DFT didn't."]}, "run_times": {"this_property": ["The learned potential PET-OMat, first guess at the structure, which DFT may not use (12 atoms): 8 s on 4 vCPUs (Intel Xeon).", "The learned potential PET-OMat, screening and relaxations of candidate slabs, 3 runs (at most 128 atoms): from 50 s (1 face) to 3.7 min (13 faces) on 16 vCPUs (AMD EPYC), summing to 5.5 min.", "Our DFT code, r²SCAN relaxation in a fixed cell, 2 runs (24 atoms, 15 k-points, cell with vacuum): 13 s (3 steps) and 39 s (4 steps) on 4 vCPUs (Intel Xeon).", "Our DFT code, r²SCAN relaxation in a fixed cell, 4 runs (cell with vacuum): from 6 s (36 atoms, 15 k-points, 3 steps) to 16 s (60 atoms, 10 k-points, 4 steps) on 16 vCPUs (AMD EPYC), summing to 41 s.", "Our DFT code, r²SCAN single point, 9 runs: from 7 s (12 atoms, 108 k-points) to 38 s (36 atoms, 24 k-points, cell with vacuum) on 4 vCPUs (Intel Xeon), summing to 2.6 min.", "Our DFT code, r²SCAN single point, 3 runs (18 k-points, cell with vacuum): from 7 s (36 atoms) to 14 s (60 atoms) on 16 vCPUs, summing to 29 s.", "Our DFT code, r²SCAN single point with band energies, 3 runs (cell with vacuum): from 14 s (36 atoms, 18 k-points, bands at 28 k-points) to 26 s (60 atoms, 18 k-points, bands at 28 k-points) on 16 vCPUs (AMD EPYC), summing to 64 s.", "Our DFT code, r²SCAN single point with band energies (12 atoms, 54 k-points, bands at 1 k-point): 5 s on 4 vCPUs (Intel Xeon).", "Our DFT code, HSE06 single point with band energies (12 atoms, 54 k-points, bands at 5 k-points): 17 s on 16 vCPUs (Intel Xeon).", "Our DFT code, HSE06 single point, 3 runs (cell with vacuum): from 15 s (24 atoms, 8 k-points) to 32 s (36 atoms, 8 k-points) on 16 vCPUs (AMD EPYC), summing to 63 s.", "Together these used 2.7 vCPU-hours.", "These runs were for 3 cuts of its faces together."]}}